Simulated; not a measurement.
{"formula": "CaFe2Cl8", "space_group": "C2/c", "property": "Bader charges", "method": {"name": "r²SCAN+U+rVV10 (U = 2.5 eV on Fe), with Bader's analysis of the density", "program": "our DFT code", "known_error": "In our tests on over 100 crystals, our DFT code's and VASP's mean charges of an element differed by 0.01 e in the median, and by about 0.3 e at most, in perchlorates, where our DFT code's match a calculation with all the electrons."}, "notes": ["Sites are numbered by element in the order of the structure's list, and are given only where an element's atoms differ by 0.05 e or more.", "A Bader charge is not an oxidation state: in a salt it's usually smaller, and in an alloy it also counts how the atoms share the space.", "Our own script averages the atoms' charges, and gives any maximum of the density on a bond between two like atoms of a non-metal or metalloid to those atoms.", "The remaining notes are on the crystal's structure and ground state.", "In our tests on five chlorides and bromides, the gap in r²SCAN with a U was up to 1.5 eV too narrow.", "r²SCAN+U+rVV10 can choose the wrong magnetic order, or give one to a crystal that really has none."], "caution": "The crystal's structure or ground state is in some doubt; see the notes after the results.", "structure": {"cell": {"a": 17.661, "b": 7.603, "c": 12.302, "beta": 133.27}, "sites": [["Ca", "4e", 0, 0.0363, 0.25], ["Fe", "8f", 0.0953, 0.2711, 0.0364], ["Cl", "8f", 0.0681, 0.2318, 0.682], ["Cl", "8f", 0.098, 0.2791, 0.2206], ["Cl", "8f", 0.1648, 0.5067, 0.0403], ["Cl", "8f", 0.1709, 0.028, 0.0453]], "relaxed_in": "r²SCAN+U+rVV10 (U = 2.5 eV on Fe)", "starting_structure": "a calculated one from the Alexandria database"}, "values": {"mean_charges_e": {"Ca": 1.61, "Fe": 1.61, "Cl": -0.6}, "charges_of_unlike_sites_e": {"Cl1": -0.62, "Cl2": -0.64, "Cl3": -0.53, "Cl4": -0.62}, "mean_basin_volumes_Å3": {"Ca": 13.4, "Fe": 11.2, "Cl": 33.0}}, "ground_state": {"method": "r²SCAN+U+rVV10", "program": "our DFT code", "energy_above_hull_meV_per_atom": 53, "magnetic_order": "antiferromagnetic"}, "notes_on_the_results": {"notes": ["The remaining notes are on the crystal's structure and ground state.", "The crystal's relaxation moved far from the starting structure."]}, "run_times": {"this_property": ["Our DFT code, r²SCAN+U+rVV10 single point with Bader charges (22 atoms, 72 k-points, spin-polarised): 89 s on 16 vCPUs (AMD EPYC)."]}}